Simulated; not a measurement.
{"formula": "Ta4Nb2W5", "space_group": "P-1", "property": "relaxed structure and formation energy", "method": {"name": "r²SCAN", "program": "dft", "known_error": "On alloys and other crystals with few anions or none in our tests, it missed measured formation enthalpies by 0.05 eV per atom and volumes by 1.5% on average. Its competing phases and elements may have used any of our builds. Put on one zero, their energies agreed within 0.13 meV per atom in nine of ten, but about one magnetic run in fifty ended in another state."}, "notes": ["A learned potential took the relaxation's first steps, and DFT finished it. No distortion of lower symmetry was looked for, except any that an order of spins or orbitals brings, so the crystal may be unstable against one.", "The values with spin–orbit coupling rest on a further run, with no atom moved. All the others leave it out.", "The hull is built from a list of measured and predicted phases of these elements, in the same method. Most of those were relaxed by a learned potential and then loosely by DFT, which in a few left the potential's cell as it was.", "In our tests the cohesive energies of 22 transition metals missed by 0.4 eV per atom on average, and a compound carries its elements' errors in proportion.", "The states at the Fermi level are averaged over about 0.1 eV.", "A label such as Ta1 counts that element's sites, in the structure's order.", "The formation energy is relative to bcc Ta, bcc Nb and bcc W.", "Our list of phases has no other structure of this formula, so none was compared."], "structure": {"cell": {"a": 2.82, "b": 7.023, "c": 9.526, "alpha": 92.21, "beta": 95.35, "gamma": 97.87}, "sites": [["Ta", "2i", 0.1777, 0.6411, 0.9068], ["Ta", "2i", 0.3639, 0.2701, 0.8168], ["Nb", "2i", 0.0952, 0.8173, 0.4551], ["W", "1a", 0, 0, 0], ["W", "2i", 0.2763, 0.4529, 0.3653], ["W", "2i", 0.4485, 0.0937, 0.272]], "relaxed_in": "r²SCAN", "before_relaxation": {"source": "a calculated one from the Alexandria database", "space_group": "P-1", "cell": {"a": 2.847, "b": 7.055, "c": 9.543, "alpha": 92.45, "beta": 95.62, "gamma": 97.79}, "sites": [["Ta", "2i", 0.178, 0.6407, 0.9068], ["Ta", "2i", 0.3642, 0.2701, 0.817], ["Nb", "2i", 0.0951, 0.8171, 0.4554], ["W", "1a", 0, 0, 0], ["W", "2i", 0.276, 0.4527, 0.3652], ["W", "2i", 0.4488, 0.0937, 0.272]]}}, "values": {"formation_energy_eV_per_atom": -0.047, "energy_above_hull_meV_per_atom": 46, "cohesive_energy_eV_per_atom": 7.73, "band_gap_eV": 0.0, "states_at_fermi_level_per_eV_per_atom": 0.82, "unenhanced_sommerfeld_coefficient_mJ_per_K2_per_mol_of_atoms": 1.93, "density_g_per_cm3": 16.34, "volume_Å3_per_atom": 16.89, "magnetic_order": "none", "formation_energy_with_spin_orbit_eV_per_atom": -0.042, "band_gap_with_spin_orbit_eV": 0.0, "states_at_fermi_level_with_spin_orbit_per_eV_per_atom": 0.83, "dimensions_of_bonding": 3, "is_polar": false, "nearest_neighbours_Å": {"Ta–W": 2.74, "W–W": 2.76, "Nb–W": 2.77}, "neighbours": {"Ta1": "6 W (3 at 2.74 to 2.79 and 3 at 3.17 to 3.23 Å) and 8 Ta (5 at 2.82 to 2.85 and 3 at 3.25 to 3.32 Å)", "Ta2": "6 W (3 at 2.78 to 2.81 and 3 at 3.22 to 3.27 Å), 2 Nb at 2.79 and 3.21 Å and 6 Ta (4 at 2.82 to 2.84 and 2 at 3.25 to 3.26 Å)", "Nb": "8 W (4 at 2.77 to 2.80 and 4 at 3.21 to 3.28 Å), 2 Ta at 2.79 and 3.21 Å and 4 Nb (1 at 2.81, 2 at 2.82 and 1 at 3.22 Å)", "W1": "8 Ta (4 at 2.77 to 2.78 and 4 at 3.22 to 3.23 Å) and 6 W (2 at 2.79, 2 at 2.82 and 2 at 3.24 Å)", "W2": "6 W (4 at 2.76 to 2.82 and 2 at 3.22 to 3.23 Å), 4 Nb (2 at 2.77 to 2.80 and 2 at 3.21 to 3.23 Å) and 4 Ta (2 at 2.79 to 2.81 and 2 at 3.23 to 3.27 Å)", "W3": "4 Ta (2 at 2.74 to 2.79 and 2 at 3.17 to 3.22 Å), 6 W (4 at 2.76 to 2.82 and 2 at 3.23 to 3.24 Å) and 4 Nb (2 at 2.80, 1 at 3.22 and 1 at 3.28 Å)"}, "lowest_mixture_of_other_formulas": [{"formula": "Ta4W5", "space_group": "P-3m1", "share_of_atoms": 0.818, "formation_energy_eV_per_atom": -0.113, "structure_is_by_analogy": true}, {"formula": "Nb", "share_of_atoms": 0.182}], "energy_above_that_mixture_meV_per_atom": 46}, "notes_on_the_results": {"notes": ["No lower state came from starting with parallel or opposed spins."]}, "run_times": {"relaxation_and_ground_state": ["The learned potential PET-MAD, first guess at the structure, which DFT may not use (11 atoms): 14 s on 4 vCPUs (AMD EPYC).", "r²SCAN single point (11 atoms, 56 k-points, spin-polarised): 23 s on 4 vCPUs (AMD EPYC).", "r²SCAN single point, 22 runs: from 8 s (11 atoms, 198 k-points, light settings) to 32 s (22 atoms, 108 k-points, spin-polarised, light settings) on 16 vCPUs (AMD EPYC), summing to 6.3 min.", "r²SCAN relaxation, 2 runs (11 atoms): 20 s (208 k-points, 7 steps) and 33 s (510 k-points, 5 steps) on 16 vCPUs (AMD EPYC).", "r²SCAN single point with band energies (11 atoms, 264 k-points, bands at 679 k-points): 35 s on 16 vCPUs (AMD EPYC).", "r²SCAN single point with density of states (11 atoms, 120 k-points, 960-point k-mesh for the density of states): 13 s on 16 vCPUs (AMD EPYC).", "r²SCAN+SOC single point with density of states (11 atoms, 120 k-points, 960-point k-mesh for the density of states): 98 s on 16 vCPUs (AMD EPYC).", "Together these used 2.6 vCPU-hours."]}}